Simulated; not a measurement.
{"material": "Sc₅Pb₃ on AlGaN₂(0001)", "family": "contacts to nitride semiconductors", "design": {"semiconductor": "AlGaN2", "face": "(0001)", "contact": "Sc5Pb3"}, "name": "Sc₅Pb₃ on AlGaN₂(0001)", "semiconductor": "AlGaN2", "semiconductor_face": "(0001)", "contact": "Sc5Pb3", "contact_structure": "relaxed from COD 2310215", "contact_space_group": "P6_3/mcm", "spin": "none, so any magnetic order is left out", "terminating_element": null, "segregated_element": null, "method": "Periodic cells of alternating semiconductor and contact, each with two interfaces and its own orientation of the contact, which takes the strain. The learned potential PET-MAD chose each cell's endings and arrangement. Our DFT code then relaxed all but the semiconductor's middle in r²SCAN (PAW, 480 eV). A barrier joins r²SCAN's Fermi level to the bulk's HSE06 band edges through the electrostatic potential in that middle, with spin–orbit coupling in the valence edge. It is the named face's, and the interface energy is the mean of that face's and the opposite one's. The interface energy is against the bulk semiconductor and the strained contact, whose strain energy is the learned potential's, at the chemical potentials given, which are in the middle of any range that is left free, and against the pure element for any added atoms. That with no reservoir has each cell at the potentials that favour it least, of those that the two crystals allow with the difference between the two mixed elements held as given. A relaxation has settled once its forces are under 0.12 eV/Å and the next step promises under 0.03 eV, or once they are under 0.35 eV/Å and two steps have gained under 0.03 eV.", "check_against_measurements": {"summary": "This method failed its comparison with measurements on such contacts. Against published electron barriers of 13 contacts on GaN and AlN, it was 1.16 eV off (root mean square), though studies of n-type and p-type layers differ by more than that among themselves. Within one study, the difference between two contacts was 1.00 eV off, which is worse than the 0.42 eV of predicting none. AlGaN₂, BN, most compounds and interface energies are unchecked. That comparison came before the search was made to favour stoichiometric faces, and a rerun of most of its cases was still worse than predicting none. The calculated gaps of GaN and AlN are 3.15 and 5.61 eV, against a measured 3.43 (Liu et al., MRS Proceedings) and 6.02 (Physical Review B 82, 075208, 2010). So these values are this method's, and aren't known to be a real contact's.", "properties": {}}, "notes": ["across this face the ordered alloy is a stack of pure planes, and each face is tried with only three of its four endings, so which parent compound's layer the contact meets, and a surplus of up to a plane, needn't be a preference", "on this polar face the barrier is rough, as the potential's slope in the semiconductor's middle is followed in a straight line to the face", "every interface is clean and at 0 K; the search lets the outer 3 to 4 Å of each crystal mix, which for a reactive metal can take up most or all of the contact, as that may be only 11 Å thick", "the search is short and can miss the lowest arrangement, and the barriers have no image lowering or band bending", "the k-mesh is shifted to leave out the zone's centre, so states at a band's very edge aren't sampled; a negative barrier means that the Fermi level lies in the band, and its size is rough", "VASP supplied the band edges' small steps from the k-mesh to the true extrema, and the spin–orbit shift", "the two mixed elements' chemical potentials differ as the energies of formation of AlN and GaN do, or as nearly as the contact allows", "in choosing the cells, any more or less N than a stoichiometric face has was priced at whichever end of the semiconductor's range of chemical potentials favours it least", "AlGaN₂ is an ordered crystal, which stands for the alloy with equal parts", "the search could add or remove outer atoms, so the element that meets the contact needn't be the one that usually ends this face"], "caution": "Some of these results are doubtful; see the notes after them.", "electron_barrier_eV": 1.92, "hole_barrier_eV": 2.26, "hse06_band_gap_eV": 4.18, "interface_energy_J_per_m2": 0.21, "interface_energy_with_no_reservoir_J_per_m2": 0.49, "values_are": "means over the cells", "cells_without_a_result": 0, "barrier_standard_error_eV": 0.27, "barrier_standard_error_is": "from the 0.27 eV by which such a contact's cells usually scatter", "chemical_potentials_against_the_elements_eV": {"Al": -2.6, "Ga": -0.65, "N": -0.65, "Sc": -0.5, "Pb": -0.83}, "cells": [{"contact_face": "(0001)", "contact_strains_percent": [-2.2, -2.2], "area_angstrom2": 60.0, "formula": "Al28Ga33N64Pb14Sc23", "electron_barrier_eV": 1.92, "hole_barrier_eV": 2.26, "interface_energy_J_per_m2": 0.21, "rough_electron_barrier_at_the_opposite_face_eV": 0.77, "k_mesh": [4, 4, 1], "largest_force_eV_per_angstrom": 0.1, "relaxation_settled": true, "thickest_mixed_layer_angstrom": 3.1, "contact_atoms": 37, "contact_atoms_over_3.6_angstrom_from_the_semiconductors": 19, "structure_from_the_learned_potential": {"lattice_angstrom": [[-1.573, 8.172, 0.0], [-6.291, -5.448, 0.0], [0.717, 0.088, 38.125]], "species": ["Pb", "Pb", "Pb", "Sc", "Sc", "Pb", "Sc", "Ga", "Pb", "Sc", "Sc", "Sc", "N", "N", "N", "N", "N", "N", "N", "Sc", "Ga", "Ga", "Ga", "Ga", "Ga", "Ga", "N", "N", "N", "N", "N", "N", "N", "Al", "Al", "Al", "Al", "Al", "Al", "Al", "N", "N", "N", "N", "N", "N", "N", "Ga", "Ga", "Ga", "Ga", "Ga", "Ga", "Ga", "N", "N", "N", "N", "N", "N", "N", "Al", "Al", "Al", "Al", "Al", "Al", "Al", "N", "N", "N", "N", "N", "N", "N", "Ga", "Ga", "Ga", "Ga", "Ga", "Ga", "Ga", "N", "N", "N", "N", "N", "N", "N", "Al", "Al", "Al", "Al", "Al", "Al", "Al", "N", "N", "N", "N", "N", "N", "N", "Ga", "Ga", "Ga", "Ga", "Ga", "Ga", "Ga", "Al", "N", "N", "N", "N", "N", "N", "N", "Al", "Al", "Al", "Al", "Al", "Al", "N", "Ga", "N", "N", "N", "N", "N", "Ga", "Ga", "Ga", "Ga", "Sc", "Sc", "N", "N", "Pb", "Sc", "Pb", "Pb", "Sc", "Sc", "Sc", "Pb", "Pb", "Pb", "Sc", "Sc", "Sc", "Sc", "Sc", "Pb", "Pb", "Pb", "Sc", "Sc", "Sc", "Sc", "Sc"], "cartesian_positions_angstrom": [[-5.048, 0.461, -16.243], [-4.505, -2.495, -16.276], [-0.649, 8.274, -15.896], [-0.72, 3.872, -15.048], [-3.686, -1.153, -13.836], [-2.857, 1.882, -14.147], [-5.854, 1.336, -13.092], [-4.726, -3.834, -13.534], [-2.467, 6.145, -14.224], [-1.48, 0.672, -11.968], [-3.61, 4.013, -12.223], [-6.206, -1.894, -11.918], [-1.52, 2.684, -10.707], [-4.645, 2.801, -10.764], [-0.117, 0.021, -10.568], [-6.271, -0.099, -10.801], [-3.043, 0.013, -10.642], [-3.209, 5.348, -10.553], [-4.793, -2.662, -10.515], [-6.283, 1.81, -9.965], [-3.158, 1.845, -9.914], [-1.594, -1.039, -9.827], [-4.628, -0.833, -9.897], [-1.597, 4.547, -9.882], [-4.83, 4.566, -9.822], [-6.275, -3.663, -9.748], [-3.152, 1.836, -7.964], [-6.293, 1.816, -7.874], [-1.579, -0.931, -7.902], [-1.56, 4.535, -7.948], [-4.708, -0.878, -7.942], [-6.299, -3.639, -7.855], [-4.742, 4.534, -7.896], [-6.282, 0.007, -7.306], [-4.732, 2.719, -7.293], [-7.865, 2.701, -7.281], [-3.142, 0.016, -7.322], [-3.15, 5.432, -7.31], [-4.721, -2.699, -7.297], [-1.585, 2.729, -7.31], [-4.722, -2.716, -5.429], [-6.292, -0.004, -5.437], [-3.145, 0.009, -5.452], [-4.716, 2.723, -5.427], [-0.005, -0.002, -5.42], [-1.584, 2.731, -5.444], [-3.147, 5.444, -5.445], [-6.299, -3.63, -4.75], [-1.574, 4.544, -4.746], [-4.716, -0.9, -4.747], [-6.292, 1.814, -4.749], [-1.578, -0.908, -4.749], [-3.146, 1.818, -4.744], [-4.72, 4.54, -4.747], [-6.291, -3.632, -2.798], [-1.573, 4.54, -2.798], [-4.718, -0.908, -2.798], [-6.291, 1.816, -2.798], [-1.573, -0.908, -2.798], [-3.145, 1.816, -2.798], [-4.718, 4.54, -2.798], [-4.718, -2.724, -2.226], [-6.291, 0.0, -2.226], [-3.145, 0.0, -2.226], [-4.718, 2.724, -2.226], [0.0, 0.0, -2.226], [-1.573, 2.724, -2.226], [-3.145, 5.448, -2.226], [-4.718, -2.724, -0.334], [-6.291, 0.0, -0.334], [-3.145, 0.0, -0.334], [-4.718, 2.724, -0.334], [0.0, 0.0, -0.334], [-1.573, 2.724, -0.334], [-3.145, 5.448, -0.334], [-6.291, -3.632, 0.334], [-1.573, 4.54, 0.334], [-4.718, -0.908, 0.334], [-6.291, 1.816, 0.334], [-1.573, -0.908, 0.334], [-3.145, 1.816, 0.334], [-4.718, 4.54, 0.334], [-6.291, -3.632, 2.3], [-1.573, 4.54, 2.3], [-4.718, -0.908, 2.3], [-6.291, 1.816, 2.3], [-1.573, -0.908, 2.3], [-3.145, 1.816, 2.3], [-4.718, 4.54, 2.3], [-4.718, -2.724, 2.872], [-6.291, 0.0, 2.872], [-3.145, 0.0, 2.872], [-4.718, 2.724, 2.872], [0.0, 0.0, 2.872], [-1.573, 2.724, 2.872], [-3.145, 5.448, 2.872], [-4.725, -2.72, 4.842], [-6.309, 0.017, 4.77], [-3.138, 0.006, 4.776], [-4.723, 2.715, 4.777], [-0.015, -0.012, 4.772], [-1.581, 2.735, 4.776], [-3.125, 5.449, 4.773], [-6.338, -3.659, 5.389], [-1.563, 4.54, 5.447], [-4.727, -0.849, 5.378], [-6.307, 1.827, 5.431], [-1.579, -0.918, 5.444], [-3.143, 1.82, 5.434], [-4.673, 4.524, 5.369], [-4.71, -2.718, 7.486], [-4.695, 4.546, 7.38], [-4.717, -0.891, 7.385], [-6.307, 1.818, 7.399], [-1.574, -0.917, 7.416], [-1.559, 4.52, 7.424], [-6.293, -3.643, 7.425], [-3.129, 1.811, 7.408], [-4.72, 2.725, 7.918], [-3.145, -0.004, 7.982], [-1.566, 2.716, 8.007], [-6.287, 0.002, 7.984], [-3.124, 5.443, 7.994], [-0.01, -0.01, 7.995], [-4.735, 2.748, 9.77], [-3.209, 1.824, 10.485], [-3.153, -0.0, 9.864], [-6.288, 0.032, 9.864], [-3.08, 5.451, 9.882], [-1.562, 2.705, 9.941], [-0.039, -0.012, 9.921], [-6.282, 1.851, 10.486], [-1.621, -0.936, 10.574], [-1.511, 4.553, 10.593], [-6.431, -3.752, 10.784], [-4.589, 4.488, 10.883], [-4.748, -0.702, 11.051], [-4.831, -2.757, 11.032], [-0.346, 1.134, 12.725], [-4.976, 2.246, 13.028], [-5.081, -3.06, 13.184], [-2.722, -1.283, 13.264], [-0.822, 4.527, 13.384], [-2.151, 1.629, 13.436], [-1.518, 7.468, 13.554], [-3.512, 4.407, 14.623], [-1.956, 6.322, 16.518], [-2.616, 1.987, 16.319], [-4.496, -3.564, 16.196], [-3.177, -0.918, 16.266], [-5.476, 1.622, 16.163], [-6.616, -1.52, 16.316], [-3.479, 4.249, 18.018], [-0.463, 0.814, 17.876], [-5.826, 2.917, 19.148], [-1.32, 3.116, 19.798], [-1.987, -1.39, 19.415], [-4.82, -2.228, 19.094], [-7.269, 0.623, 20.788], [-3.689, 1.022, 19.025], [-3.24, 3.833, 21.948], [-1.286, 0.636, 21.537]]}, "structure_relaxed_in_r2scan": {"lattice_angstrom": [[-1.573, 8.172, 0.0], [-6.291, -5.448, 0.0], [-0.293, 1.002, 37.661]], "species": ["Pb", "Pb", "Pb", "Sc", "Sc", "Pb", "Sc", "Ga", "Pb", "Sc", "Sc", "Sc", "N", "N", "N", "N", "N", "N", "N", "Sc", "Ga", "Ga", "Ga", "Ga", "Ga", "Ga", "N", "N", "N", "N", "N", "N", "N", "Al", "Al", "Al", "Al", "Al", "Al", "Al", "N", "N", "N", "N", "N", "N", "N", "Ga", "Ga", "Ga", "Ga", "Ga", "Ga", "Ga", "N", "N", "N", "N", "N", "N", "N", "Al", "Al", "Al", "Al", "Al", "Al", "Al", "N", "N", "N", "N", "N", "N", "N", "Ga", "Ga", "Ga", "Ga", "Ga", "Ga", "Ga", "N", "N", "N", "N", "N", "N", "N", "Al", "Al", "Al", "Al", "Al", "Al", "Al", "N", "N", "N", "N", "N", "N", "N", "Ga", "Ga", "Ga", "Ga", "Ga", "Ga", "Ga", "Al", "N", "N", "N", "N", "N", "N", "N", "Al", "Al", "Al", "Al", "Al", "Al", "N", "Ga", "N", "N", "N", "N", "N", "Ga", "Ga", "Ga", "Ga", "Sc", "Sc", "N", "N", "Pb", "Sc", "Pb", "Pb", "Sc", "Sc", "Sc", "Pb", "Pb", "Pb", "Sc", "Sc", "Sc", "Sc", "Sc", "Pb", "Pb", "Pb", "Sc", "Sc", "Sc", "Sc", "Sc"], "cartesian_positions_angstrom": [[-4.472, -0.058, -15.945], [-2.917, -2.685, -15.372], [0.081, 8.269, -15.373], [0.149, 2.994, -15.074], [-3.021, -1.183, -12.59], [-2.233, 1.639, -13.813], [-5.034, 1.288, -12.687], [-4.28, -3.635, -13.103], [-1.454, 5.522, -14.282], [-0.044, 0.064, -12.729], [-3.275, 3.948, -12.187], [-6.258, -1.898, -11.918], [-1.565, 2.874, -10.557], [-4.575, 2.748, -10.781], [-0.126, 0.07, -10.608], [-6.258, -0.046, -10.69], [-3.198, -0.035, -10.624], [-3.231, 5.454, -10.6], [-4.844, -2.657, -10.425], [-6.282, 1.869, -9.958], [-3.091, 1.801, -9.977], [-1.624, -0.901, -9.904], [-4.717, -0.846, -9.783], [-1.605, 4.668, -9.83], [-4.823, 4.566, -9.919], [-6.379, -3.642, -9.796], [-3.161, 1.831, -7.956], [-6.313, 1.837, -7.853], [-1.604, -0.896, -7.921], [-1.594, 4.586, -7.884], [-4.744, -0.872, -7.844], [-6.339, -3.626, -7.861], [-4.755, 4.541, -7.934], [-6.314, 0.036, -7.278], [-4.73, 2.733, -7.325], [-7.893, 2.725, -7.3], [-3.158, 0.031, -7.32], [-3.189, 5.467, -7.332], [-4.748, -2.712, -7.328], [-1.613, 2.75, -7.329], [-4.733, -2.718, -5.432], [-6.308, 0.008, -5.398], [-3.156, 0.016, -5.427], [-4.723, 2.734, -5.43], [-0.021, 0.008, -5.413], [-1.594, 2.741, -5.434], [-3.17, 5.46, -5.437], [-6.31, -3.619, -4.761], [-1.596, 4.552, -4.755], [-4.728, -0.902, -4.759], [-6.302, 1.83, -4.758], [-1.59, -0.9, -4.754], [-3.156, 1.827, -4.753], [-4.734, 4.547, -4.758], [-6.291, -3.632, -2.798], [-1.573, 4.54, -2.798], [-4.718, -0.908, -2.798], [-6.291, 1.816, -2.798], [-1.573, -0.908, -2.798], [-3.145, 1.816, -2.798], [-4.718, 4.54, -2.798], [-4.718, -2.724, -2.226], [-6.291, 0.0, -2.226], [-3.145, 0.0, -2.226], [-4.718, 2.724, -2.226], [0.0, 0.0, -2.226], [-1.573, 2.724, -2.226], [-3.145, 5.448, -2.226], [-4.718, -2.724, -0.334], [-6.291, 0.0, -0.334], [-3.145, 0.0, -0.334], [-4.718, 2.724, -0.334], [0.0, 0.0, -0.334], [-1.573, 2.724, -0.334], [-3.145, 5.448, -0.334], [-6.291, -3.632, 0.334], [-1.573, 4.54, 0.334], [-4.718, -0.908, 0.334], [-6.291, 1.816, 0.334], [-1.573, -0.908, 0.334], [-3.145, 1.816, 0.334], [-4.718, 4.54, 0.334], [-6.291, -3.632, 2.3], [-1.573, 4.54, 2.3], [-4.718, -0.908, 2.3], [-6.291, 1.816, 2.3], [-1.573, -0.908, 2.3], [-3.145, 1.816, 2.3], [-4.718, 4.54, 2.3], [-4.718, -2.724, 2.872], [-6.291, 0.0, 2.872], [-3.145, 0.0, 2.872], [-4.718, 2.724, 2.872], [0.0, 0.0, 2.872], [-1.573, 2.724, 2.872], [-3.145, 5.448, 2.872], [-4.722, -2.733, 4.759], [-6.29, -0.01, 4.76], [-3.149, -0.014, 4.761], [-4.718, 2.724, 4.761], [-0.002, -0.002, 4.758], [-1.562, 2.713, 4.758], [-3.145, 5.437, 4.76], [-6.284, -3.64, 5.452], [-1.572, 4.526, 5.431], [-4.722, -0.926, 5.441], [-6.295, 1.809, 5.42], [-1.569, -0.918, 5.427], [-3.14, 1.809, 5.415], [-4.725, 4.544, 5.441], [-4.726, -2.741, 8.06], [-4.727, 4.546, 7.4], [-4.725, -0.937, 7.4], [-6.298, 1.804, 7.365], [-1.567, -0.93, 7.378], [-1.567, 4.511, 7.384], [-6.283, -3.655, 7.422], [-3.136, 1.804, 7.358], [-4.715, 2.71, 7.92], [-3.146, -0.014, 7.939], [-1.572, 2.698, 7.981], [-6.291, -0.006, 7.959], [-3.132, 5.426, 7.965], [-0.003, -0.03, 7.981], [-4.708, 2.684, 9.76], [-3.182, 1.78, 10.556], [-3.12, -0.014, 9.791], [-6.317, 0.044, 9.828], [-3.078, 5.419, 9.844], [-1.564, 2.692, 9.886], [-0.021, -0.046, 9.894], [-6.263, 1.839, 10.529], [-1.611, -0.953, 10.531], [-1.519, 4.515, 10.548], [-6.347, -3.719, 10.632], [-4.64, 4.477, 10.753], [-4.735, -0.836, 10.781], [-4.762, -2.764, 9.997], [-0.185, 1.279, 12.605], [-4.983, 2.43, 13.073], [-5.083, -3.008, 13.477], [-2.806, -1.171, 13.097], [-0.752, 4.603, 13.269], [-2.065, 1.802, 13.173], [-1.548, 7.519, 13.384], [-3.412, 4.547, 14.525], [-1.826, 6.466, 16.363], [-2.469, 2.087, 16.164], [-4.372, -3.326, 16.324], [-3.032, -0.76, 16.09], [-5.379, 1.923, 16.091], [-6.536, -1.405, 16.423], [-3.378, 4.38, 17.85], [-0.34, 0.88, 17.816], [-5.686, 3.111, 19.176], [-1.255, 3.096, 19.641], [-1.862, -1.228, 19.305], [-4.64, -2.131, 19.396], [-6.939, 0.49, 19.398], [-3.603, 1.13, 18.886], [-3.569, 3.942, 21.29], [-1.591, 0.818, 21.62]]}}], "notes_on_the_results": {"notes": ["in its cell the two crystals have mixed, so the interface isn't abrupt: the barrier there is that of the mixed layer found, and not of the contact's own crystal and face, and the interface energy includes the heat of that reaction, as far as this thin cell and short search let it go", "the search could add or remove atoms at the chemical potentials given, as if from a reservoir, and the interface energy includes what that gained; had the two crystals been their only source, with pure elements left over or the alloy's proportions shifted, the same cells would give 0.49 J/m², or less if those elements reacted in turn"]}, "run_times": ["structure search with the learned potential PET-MAD (162 atoms): 816 s on 16 vCPUs (AMD EPYC).", "r²SCAN relaxation in our DFT code (162 atoms): 350 s on 16 vCPUs (AMD EPYC).", "r²SCAN single point in our DFT code (162 atoms): 587 s on 16 vCPUs (AMD EPYC)."]}